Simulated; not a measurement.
{"formula": "YAgP2S6", "space_group": "P-31c", "property": "quasiparticle band gap", "method": {"name": "G₀W₀ from r²SCAN with the DFT code's correction for the incomplete basis, without phonons or spin–orbit coupling, but for the values that name the coupling", "program": "The DFT code, with the basis correction from", "known_error": "In our tests on 29 compounds of Ag, G₀W₀ from r²SCAN with the basis correction and the self-energy's diagonal alone missed 16 measured band gaps by 0.2 eV on average (by 7% in the median) and by 0.4 at worst, and was too wide in 4 and too narrow in 12. It lay from 0.27 eV below to 0.70 eV above the 13 measured optical gaps, which excitons can lower, and differed from them by 9% in the median. Spin–orbit coupling was included in those tests."}, "notes": ["For the gap with spin–orbit coupling, each band edge is moved as the coupling moves it in r²SCAN.", "Excitons absorb light below this gap: by some tens of meV in a covalent semiconductor, by up to several tenths of an eV in an oxide, and by 1 to 4 eV where molecular ions or separate groups, such as NO₂⁻ or VO₄³⁻, hold them.", "Coordinates of k are in the reciprocal axes of the conventional cell."], "structure": {"cell": {"a": 6.312, "c": 13.005}, "sites": [["Ag", "2c", "1/3", "2/3", 0.25], ["Y", "2a", 0, 0, 0.25], ["P", "4f", "1/3", "2/3", 0.664], ["S", "12i", 0.0289, 0.3555, 0.6193]], "relaxed_in": "r²SCAN+rVV10", "starting_structure": "a guess, made by putting other elements into another crystal's structure, and relaxing or resizing it with learned potentials"}, "values": {"band_gap_eV": 3.69, "gap_type": "indirect", "valence_top_at": "near k = (0.22, 0.22, 0.14)", "conduction_bottom_at": "near k = (0.67, −0.33, 0.17)", "least_direct_gap_eV": 3.77, "least_direct_gap_at": "near k = (0.3, 0.3, 0.09)", "numerical_error_eV": 0.25, "quasiparticle_weight_at_valence_top": 0.77, "quasiparticle_weight_at_conduction_bottom": 0.79, "gap_between_the_same_states_in_r²SCAN_eV": 2.43, "gap_between_the_same_states_with_bare_exchange_eV": 9.8, "band_gap_with_spin_orbit_eV": 3.68, "least_direct_gap_with_spin_orbit_eV": 3.76}, "ground_state": {"method": "r²SCAN+rVV10", "program": "dft", "energy_above_hull_meV_per_atom": 3, "band_gap_eV": 2.41, "magnetic_order": "none"}, "notes_on_the_results": {"notes": ["G₀W₀ starts from r²SCAN without rVV10, whose gap on this structure is 2.43 eV.", "At their nearest, the two edges' k-points lie 0.26 Å⁻¹ apart.", "On 18 k-points, with the screening and the empty bands cut off at 100 eV, G₀W₀'s gap is an unconverged 3.43 eV between the final edge states. Extrapolating the mesh, from 9 and 18 points, changes that by +0.01 eV. The DFT code's own correction for the incomplete basis, taken from two further runs on that finer mesh, one without it and one with it and with the program's own choice of bands and screening cutoff, changes it by +0.25 eV. An edge lies between the mesh's points, where the correction is interpolated. The numerical error is about ±0.25 eV, mostly from the basis. The basis's share of that error isn't measured for this crystal, but is taken as 40% of the correction, and at least 0.25 eV.", "The compact d levels of Ag converge very slowly with the basis in GW, so where they form a band edge, the gap rests on the DFT code's correction for that basis, and may be off by a few tenths of an eV.", "Spin–orbit coupling changes r²SCAN's gap by under 0.02 eV.", "As is usual, this G₀W₀ takes only the self-energy's diagonal, and linearises the quasiparticle equation. The weights Z are from the runs without the basis correction.", "The DFT code gives the quasiparticle levels and their correction for the basis, and our own scripts extrapolate them in k-points and interpolate them onto a denser mesh of k-points."]}, "run_times": {"this_property": ["G₀W₀@r²SCAN quasiparticle energies with their ground state (20 atoms, 9 k-points, 1,095 bands, 100 eV screening cutoff): 61 s on 4 vCPUs (Intel Xeon).", "G₀W₀@r²SCAN quasiparticle energies with their ground state (20 atoms, 18 k-points, 1,095 bands, 100 eV screening cutoff): 24 s on 16 vCPUs (AMD EPYC).", "r²SCAN+rVV10 single point with band energies, 2 runs (20 atoms, 32 k-points): 16 s (bands at 4 k-points) and 38 s (bands at 5 k-points) on 4 vCPUs (Intel Xeon).", "G₀W₀@r²SCAN quasiparticle energies without the basis correction, with their ground state (20 atoms, 18 k-points, 1,095 bands, 100 eV screening cutoff): 3.6 min on 4 vCPUs (Intel Xeon).", "G₀W₀@r²SCAN quasiparticle energies with the basis correction, with their ground state (20 atoms, 18 k-points, 627 bands, 101 eV screening cutoff): 3.5 min on 4 vCPUs (Intel Xeon).", "r²SCAN single point, 2 runs (20 atoms): 8 s (32 k-points) and 15 s (108 k-points) on 4 vCPUs (AMD EPYC).", "r²SCAN single point with band energies, 2 runs (20 atoms, 32 k-points): 9 s (bands at 32 k-points) and 9 s (bands at 29 k-points) on 16 vCPUs (AMD EPYC).", "r²SCAN single point with band energies (20 atoms, 32 k-points, bands at 11 k-points): 14 s on 4 vCPUs (AMD EPYC).", "r²SCAN+SOC single point with band energies (20 atoms, 32 k-points, with a search for the band edges over many further k-points): 24 s on 16 vCPUs (Intel Xeon).", "r²SCAN single point with band energies (20 atoms, 32 k-points, bands at 4 k-points): 19 s on 4 vCPUs (Intel Xeon).", "Together these used 57 vCPU-minutes."]}}